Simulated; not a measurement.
{"series": "Ions by the loss of F from SnF₃₋ₙ(NH2)ₙ, in the gas", "what_changes": "the number of F ligands that NH2 replaces, n", "about": "These values are gathered from the members' own records, and the series may have further members that aren't given here. A pair of members is compared in the methods that have both. The methods disagree on it if two put it in opposite orders, each by more than any stated margin, and it's otherwise too close to tell if one is within that margin. Signs are counted likewise. A percentage is null where the mean size is within the margin. Agreement between methods doesn't show that they're right.", "quantities": [{"quantity": "the threshold at 0 K of dissociative attachment, with the electron on what is lost, in eV", "methods_and_checks": ["A threshold is the least energy that an electron has to bring for the parts at rest, with no barrier or resonance calculated, and a negative one means that the step gives out energy. Single points in PySCF, in a triple-zeta basis with diffuse functions (quadruple zeta for CCSD(T)), on ωB97X-D3(BJ) structures, with a shared spin–orbit shift and, unless the value is vertical, zero-point energy. A member may never have been made. Each ion has the lowest form that any start reached. Other isomers weren't searched for, and may lie lower. Thresholds of attachment aren't checked against measurements."], "members": [{"member": "e⁻ + SnF3 → SnF2 + F⁻", "ωB97M-V": -0.77, "PBE0-D3(BJ)": -0.66, "r²SCAN-D4": -0.5, "B2GP-PLYP-D3(BJ)": -0.88, "CCSD(T)": -0.78}, {"member": "e⁻ + SnF2(NH2) → SnF(NH2) + F⁻", "ωB97M-V": -0.43, "PBE0-D3(BJ)": -0.29, "r²SCAN-D4": -0.14, "B2GP-PLYP-D3(BJ)": -0.52, "CCSD(T)": -0.44}, {"member": "e⁻ + SnF(NH2)2 → Sn(NH2)2 + F⁻", "ωB97M-V": -0.21, "PBE0-D3(BJ)": -0.07, "r²SCAN-D4": 0.07, "B2GP-PLYP-D3(BJ)": -0.3, "CCSD(T)": -0.22}], "agreement": {"margin": 0.05, "all methods": {"on_each_member's_sign": {"agree": 2, "disagree": 1}, "on_each_pair's_order": {"agree": 3, "disagree": 0}}, "PBE0-D3(BJ) against ωB97M-V": {"on_each_member's_sign": {"agree": 3, "disagree": 0}, "on_each_pair's_order": {"agree": 3, "disagree": 0}, "mean_difference": 0.13, "mean_absolute_difference_as_percent_of_the_mean_size": 27.7, "mean_absolute_difference_in_changes_between_members_as_percent_of_their_mean_size": 5.4}, "r²SCAN-D4 against ωB97M-V": {"on_each_member's_sign": {"agree": 2, "disagree": 1}, "on_each_pair's_order": {"agree": 3, "disagree": 0}, "mean_difference": 0.28, "mean_absolute_difference_as_percent_of_the_mean_size": 59.6, "mean_absolute_difference_in_changes_between_members_as_percent_of_their_mean_size": 3.6}, "B2GP-PLYP-D3(BJ) against ωB97M-V": {"on_each_member's_sign": {"agree": 3, "disagree": 0}, "on_each_pair's_order": {"agree": 3, "disagree": 0}, "mean_difference": -0.0967, "mean_absolute_difference_as_percent_of_the_mean_size": 20.6, "mean_absolute_difference_in_changes_between_members_as_percent_of_their_mean_size": 3.6}, "CCSD(T) against ωB97M-V": {"on_each_member's_sign": {"agree": 3, "disagree": 0}, "on_each_pair's_order": {"agree": 3, "disagree": 0}, "mean_difference": -0.01, "mean_absolute_difference_as_percent_of_the_mean_size": 2.1, "mean_absolute_difference_in_changes_between_members_as_percent_of_their_mean_size": 0.0}}}, {"quantity": "the threshold at 0 K of dissociative ionisation, in eV", "methods_and_checks": ["A threshold is the least energy that an electron has to bring for the parts at rest, with no barrier or resonance calculated, and a negative one means that the step gives out energy. Single points in PySCF, in a triple-zeta basis with diffuse functions (quadruple zeta for CCSD(T)), on ωB97X-D3(BJ) structures, with a shared spin–orbit shift and, unless the value is vertical, zero-point energy. A member may never have been made. Each ion has the lowest form that any start reached. Other isomers weren't searched for, and may lie lower. The check that follows covers only the members that are marked as within it. On 16 measured thresholds of dissociative ionisation (of halomethanes, three hydrides and three carbonyls), ωB97M-V is off by a mean of 0.25 eV (2.1%), which passes the limit of 3% that was set beforehand, as do its trends."], "members": [{"member": "e⁻ + SnF3 → SnF2⁺ + F + 2 e⁻", "ωB97M-V": 13.62, "PBE0-D3(BJ)": 13.51, "r²SCAN-D4": 13.67, "B2GP-PLYP-D3(BJ)": 13.61, "CCSD(T)": 13.72}, {"member": "e⁻ + SnF2(NH2) → SnF(NH2)⁺ + F + 2 e⁻", "ωB97M-V": 11.97, "PBE0-D3(BJ)": 11.91, "r²SCAN-D4": 12.12, "B2GP-PLYP-D3(BJ)": 11.87, "CCSD(T)": 12.03}, {"member": "e⁻ + SnF(NH2)2 → Sn(NH2)2⁺ + F + 2 e⁻", "ωB97M-V": 11.62, "PBE0-D3(BJ)": 11.5, "r²SCAN-D4": 11.67, "B2GP-PLYP-D3(BJ)": 11.5, "CCSD(T)": 11.66}], "agreement": {"margin": 0.05, "all methods": {"on_each_member's_sign": {"agree": 3, "disagree": 0}, "on_each_pair's_order": {"agree": 3, "disagree": 0}}, "PBE0-D3(BJ) against ωB97M-V": {"on_each_member's_sign": {"agree": 3, "disagree": 0}, "on_each_pair's_order": {"agree": 3, "disagree": 0}, "mean_difference": -0.0967, "mean_absolute_difference_as_percent_of_the_mean_size": 0.8, "mean_absolute_difference_in_changes_between_members_as_percent_of_their_mean_size": 3.0}, "r²SCAN-D4 against ωB97M-V": {"on_each_member's_sign": {"agree": 3, "disagree": 0}, "on_each_pair's_order": {"agree": 3, "disagree": 0}, "mean_difference": 0.0833, "mean_absolute_difference_as_percent_of_the_mean_size": 0.7, "mean_absolute_difference_in_changes_between_members_as_percent_of_their_mean_size": 5.0}, "B2GP-PLYP-D3(BJ) against ωB97M-V": {"on_each_member's_sign": {"agree": 3, "disagree": 0}, "on_each_pair's_order": {"agree": 3, "disagree": 0}, "mean_difference": -0.0767, "mean_absolute_difference_as_percent_of_the_mean_size": 0.6, "mean_absolute_difference_in_changes_between_members_as_percent_of_their_mean_size": 5.5}, "CCSD(T) against ωB97M-V": {"on_each_member's_sign": {"agree": 3, "disagree": 0}, "on_each_pair's_order": {"agree": 3, "disagree": 0}, "mean_difference": 0.0667, "mean_absolute_difference_as_percent_of_the_mean_size": 0.5, "mean_absolute_difference_in_changes_between_members_as_percent_of_their_mean_size": 3.0}}}, {"quantity": "the threshold at 0 K of dissociative attachment, with the electron on what remains, in eV", "methods_and_checks": ["A threshold is the least energy that an electron has to bring for the parts at rest, with no barrier or resonance calculated, and a negative one means that the step gives out energy. Single points in PySCF, in a triple-zeta basis with diffuse functions (quadruple zeta for CCSD(T)), on ωB97X-D3(BJ) structures, with a shared spin–orbit shift and, unless the value is vertical, zero-point energy. A member may never have been made. Each ion has the lowest form that any start reached. Other isomers weren't searched for, and may lie lower. Thresholds of attachment aren't checked against measurements."], "members": [{"member": "e⁻ + SnF3 → SnF2⁻ + F", "ωB97M-V": 1.5, "PBE0-D3(BJ)": 1.44, "r²SCAN-D4": 1.63, "B2GP-PLYP-D3(BJ)": 1.43, "CCSD(T)": 1.51}, {"member": "e⁻ + SnF2(NH2) → SnF(NH2)⁻ + F", "ωB97M-V": 2.37, "PBE0-D3(BJ)": 2.33, "r²SCAN-D4": 2.52, "B2GP-PLYP-D3(BJ)": 2.32, "CCSD(T)": 2.35}, {"member": "e⁻ + SnF(NH2)2 → Sn(NH2)2⁻ + F", "ωB97M-V": 3.06, "PBE0-D3(BJ)": 3.01, "r²SCAN-D4": 3.17, "B2GP-PLYP-D3(BJ)": 3.01, "CCSD(T)": 3.01}], "agreement": {"margin": 0.05, "all methods": {"on_each_member's_sign": {"agree": 3, "disagree": 0}, "on_each_pair's_order": {"agree": 3, "disagree": 0}}, "PBE0-D3(BJ) against ωB97M-V": {"on_each_member's_sign": {"agree": 3, "disagree": 0}, "on_each_pair's_order": {"agree": 3, "disagree": 0}, "mean_difference": -0.05, "mean_absolute_difference_as_percent_of_the_mean_size": 2.2, "mean_absolute_difference_in_changes_between_members_as_percent_of_their_mean_size": 1.3}, "r²SCAN-D4 against ωB97M-V": {"on_each_member's_sign": {"agree": 3, "disagree": 0}, "on_each_pair's_order": {"agree": 3, "disagree": 0}, "mean_difference": 0.13, "mean_absolute_difference_as_percent_of_the_mean_size": 5.6, "mean_absolute_difference_in_changes_between_members_as_percent_of_their_mean_size": 2.6}, "B2GP-PLYP-D3(BJ) against ωB97M-V": {"on_each_member's_sign": {"agree": 3, "disagree": 0}, "on_each_pair's_order": {"agree": 3, "disagree": 0}, "mean_difference": -0.0567, "mean_absolute_difference_as_percent_of_the_mean_size": 2.5, "mean_absolute_difference_in_changes_between_members_as_percent_of_their_mean_size": 1.3}, "CCSD(T) against ωB97M-V": {"on_each_member's_sign": {"agree": 3, "disagree": 0}, "on_each_pair's_order": {"agree": 3, "disagree": 0}, "mean_difference": -0.02, "mean_absolute_difference_as_percent_of_the_mean_size": 1.2, "mean_absolute_difference_in_changes_between_members_as_percent_of_their_mean_size": 3.8}}}]}